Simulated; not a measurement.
{"formula": "Sr2Pt(OH)8", "space_group": "P2_1/c", "property": "lattice thermal conductivity", "of": {"temperature_K": 600}, "method": {"name": "the phonons' Boltzmann equation with three-phonon, four-phonon and isotope scattering, and wave-like tunnelling between branches, on forces from r²SCAN", "program": "The DFT code, phono3py 4.13 and FourPhonon 1.3, with our own scripts for the force constants", "known_error": "In our tests near 300 K, some in PBEsol, crystals that were too anharmonic for this method or had imaginary modes came out at 0.3 to 4 times the measured value."}, "notes": ["The crystal is taken as perfectly ordered, and any mixing of its elements on one kind of site, as in a solid solution, would usually lower the conductivity, and greatly if their masses differ widely.", "Wavevectors q are in the reciprocal axes of the conventional cell.", "The values leave out spin–orbit coupling.", "The remaining notes are on the crystal's structure and ground state.", "In our tests on compounds of Rh, Ir, Pd, Pt or Au with oxygen or a halogen, the gap in r²SCAN was typically 30 to 50% narrower than HSE06's, which may itself be too wide."], "caution": "Some of these results are doubtful; see the notes after them.", "structure": {"cell": {"a": 5.973, "b": 11.013, "c": 5.987, "beta": 113.07}, "sites": [["Sr", "4e", 0.2726, 0.1277, 0.6049], ["Pt", "2a", 0, 0, 0], ["O", "4e", 0.0173, 0.1691, 0.8747], ["O", "4e", 0.118, 0.5616, 0.2478], ["O", "4e", 0.3471, 0.0263, 0.2354], ["O", "4e", 0.4423, 0.7298, 0.4725], ["H", "4e", 0.1471, 0.6924, 0.734], ["H", "4e", 0.2398, 0.6253, 0.3354], ["H", "4e", 0.3643, 0.7396, 0.0751], ["H", "4e", 0.4106, 0.0872, 0.1586]], "relaxed_in": "r²SCAN", "starting_structure": "a calculated one from the Materials Project"}, "values": {"conductivity_W_per_m_K": null}, "ground_state": {"method": "r²SCAN", "program": "dft", "energy_above_hull_meV_per_atom": 0, "magnetic_order": "none"}, "notes_on_the_results": {"notes": ["The conductivity isn't settled, since the calculation gives its phonons a mean width of 40.4% of their frequencies, counting none as over 100%, which is too wide for the method, whose limit is 8%. That width may be the method's error, since the crystal has stiff bonds, with phonons up to 3756 cm⁻¹, and where such bonds swing, as in a molecular ion, this method can overstate four-phonon scattering. Without four-phonon scattering, whose calculated rates are unsure once they are so high, the mean width would be 6.2%. The fitted force constants give no imaginary phonon.", "The solution itself came to 1.76 W/(m K), as a mean over directions. That and the figures below may be far off, and count as no values. In our tests, crystals that were too anharmonic mostly came out at 0.4 to 0.9 times their measured conductivities, but CuI at 4 times. The force constants were fitted to the forces in 70 randomly displaced supercells, with Born charges found by perturbation theory with r²SCAN.", "By direction, the solution came to 2.04 W/(m K) along a, 1.52 along b and 2.04 along c, and its principal values are 1.45, 1.52 and 2.30. The lowest lies 33° from the normal to a and b.", "The heat capacity is 3.25 MJ/(m³ K). In displacements as large as classical thermal motion's, the cubic forces are 25% of the harmonic ones. The strongest bonds set that figure, which says little of a loosely held atom. Over all the modes, most of which carry little heat, the phonons' widths are on average 40.4% of their frequencies, and would be 6.2% without four-phonon scattering. Four-phonon collisions make 48% of the scattering of those that carry the heat.", "Half of the heat is carried by phonons below 44 cm⁻¹, and nine tenths below 79, in a spectrum that reaches 3756 and whose widest gap runs from 1315 to 3002. Half is carried by free paths of over 7.3 nm, in modes that hold 0.46% of the heat capacity. Half is carried by phonons that are faster than 2.5 km/s, and half by those that live longer than 2.4 ps. These medians follow whichever modes still carry the heat, so more scattering can raise them.", "By frequency, 40% of the heat is carried below 40 cm⁻¹, and from there, in steps of 20 cm⁻¹, the shares are 32, 19, 3 and 2%, with 4% above 120. By branch, counted from the lowest at each wavevector, the first 6 carry 26, 29, 19, 5, 12 and 1%, and the other 108 together 7%.", "These are the 8 modes with the largest shares of the heat on this mesh of 147 wavevectors, each with its number of equivalent wavevectors, its frequency, speed and lifetime, and their joint share: branch 3 at q = (0, 0, 1/7), ×2, 40 cm⁻¹, 4.5 km/s, 4.0 ps, 3.7%; branch 3 at q = (1/7, 0, 0), ×2, 39 cm⁻¹, 4.3 km/s, 4.1 ps, 3.6%; branch 1 at q = (0, 1/3, 0), ×2, 25 cm⁻¹, 2.5 km/s, 8.7 ps, 3.5%; branch 3 at q = (0, 1/3, 0), ×2, 44 cm⁻¹, 4.0 km/s, 3.2 ps, 3.2%; branch 5 at q = (1/7, 1/3, 0), ×4, 58 cm⁻¹, 3.7 km/s, 2.3 ps, 3.0%; branch 1 at q = (1/7, 0, −1/7), ×2, 24 cm⁻¹, 2.5 km/s, 9.5 ps, 2.8%; branch 3 at q = (1/7, 0, −1/7), ×2, 42 cm⁻¹, 4.1 km/s, 3.3 ps, 2.7%; branch 5 at q = (1/7, 1/3, −1/7), ×4, 59 cm⁻¹, 3.7 km/s, 2.1 ps, 2.6%. The modes nearest Γ also stand for the longer waves that the mesh misses, so their shares, and those of the lowest frequencies, depend on the mesh. The four-phonon rates are sampled at random, so the lifetime and share of a mode that is scattered mostly that way can be far off.", "It would be 37% higher without four-phonon scattering, the same with one isotope of each element, and the same by relaxation times. Tunnelling between modes gives 69% of it, or 1.2 W/(m K), which is left out of the shares of the heat above. Our own correction for the longest sound waves, which phono3py's mesh samples poorly, gives 7% of the conductivity. In grains of 100 nm, whose walls scatter every phonon, it is 1.70 W/(m K), or 97% as much. That includes 1.2 W/(m K) of tunnelling, which was calculated again with the walls' scattering added to the modes' widths. Of the heat in those grains, tunnelling aside, half is carried below 46 cm⁻¹ and nine tenths below 81, and the lowest three branches carry 73%. With tunnelling, the conductivity within such a grain is 1.99 W/(m K) along a, 1.46 along b and 1.99 along c. Tunnelling isn't calculated again for the mean values without four-phonon scattering and with one isotope of each element, but is held at 1.2 W/(m K).", "By the fitted force constants, the lowest optical mode at Γ is 62 cm⁻¹, moving the atoms mostly along a, with 57% of its kinetic energy on Pt, 24% on O and 18% on Sr; and the lowest mode of the waves that double the cell, at q = (0, 1/2, 0), is 38 cm⁻¹, moving the atoms mostly along a, with 41% of its kinetic energy on Pt, 33% on Sr and 25% on O. Under 40 cm⁻¹ the fit can be off by tens of cm⁻¹, and can hide a weak instability. A mode can be low because its atoms are heavy, so these shares needn't show which atom is held most loosely.", "At 600 K its phonons are strongly damped. Heat then also shifts their frequencies, which is left out, and can change the value by a third or more. The widths and the four-phonon share may be too high, and the conductivity too low, since the crystal has stiff bonds, with phonons up to 3756 cm⁻¹, and where such bonds swing, as in a molecular ion, this method can overstate four-phonon scattering. Hydrogen's zero-point motion is large, and its effect on the force constants is left out. In our test, r²SCAN gave LiH 1.5 times its measured conductivity, and NaH 3 times a pressed pellet's.", "A separate calculation of its harmonic spectrum, by frozen waves, found no imaginary mode at its own wavevectors."]}, "run_times": {"this_property": ["Drawing of randomly displaced supercells: 4 s on 4 vCPUs (Intel Xeon).", "r²SCAN single point, 72 runs: from 5 s (114 atoms, 4 k-points) to 31 s (190 atoms, 6 k-points) on 16 vCPUs, summing to 18 min.", "r²SCAN single point, 2 runs (152 atoms, 1 k-point): 15 to 16 s each on 4 vCPUs (AMD EPYC).", "r²SCAN DFPT permittivity and Born charges with their ground state (38 atoms, 24 k-points, further k-points of its own for the field's response): 23 s on 16 vCPUs (AMD EPYC).", "phono3py and FourPhonon, phonon Boltzmann transport with three-phonon scattering and randomly sampled four-phonon processes, after a fit of force constants to given forces (38 atoms, 147 three-phonon q-points): 14 min on 16 vCPUs (AMD EPYC).", "Together these used 8.6 vCPU-hours."]}}